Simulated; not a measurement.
{"formula": "TlSn2Cl6", "space_group": "C2/m", "property": "electric field gradients and quadrupole couplings", "method": {"name": "r²SCAN+rVV10", "program": "dft", "known_error": "In our tests on 74 crystals, 83 quadrupole couplings of various elements lay typically 10% from the measured ones, and within 25% four times in five, though small ones can be far off."}, "notes": ["The gradients are for atoms at rest. Vzz is the tensor's principal value of largest size. A coupling is the size of eQVzz/h, for the isotope's tabulated quadrupole moment Q (Stone, IAEA, INDC(NDS)-0833, 2021). A site's number counts its element's sites in the structure's order.", "Spin–orbit coupling is left out, which can move the gradients at and beside Tl and Sn. In our tests it moved some heavy elements' by next to nothing, and Bi's in Bi₂Se₃ by over half.", "We haven't compared a gradient at Tl with measurement, so the known error doesn't cover it."], "caution": "Some of these results are doubtful; see the notes after them.", "structure": {"cell": {"a": 12.559, "b": 5.226, "c": 9.827, "beta": 120.52}, "sites": [["Tl", "2a", 0, 0, 0], ["Sn", "4i", 0.1972, 0, 0.6675], ["Cl", "4i", 0.007, 0, 0.6826], ["Cl", "4i", 0.2916, 0, 0.3657], ["Cl", "4i", 0.3345, 0, 0.9587]], "relaxed_in": "r²SCAN+rVV10", "starting_structure": "a calculated one from the Alexandria database"}, "values": {"sites": {"Tl": {"Vzz_1e21_V_per_m2": 6.32, "asymmetry": 0.38}, "Sn": {"Vzz_1e21_V_per_m2": -7.47, "asymmetry": 0.43}, "Cl1": {"Vzz_1e21_V_per_m2": 13.1, "asymmetry": 0.42, "Vzz_axis": "along a (towards a neighbouring Sn)", "isotope": "35Cl", "quadrupole_coupling_size_MHz": 25.9, "highest_NQR_line_MHz": 13.3}, "Cl2": {"Vzz_1e21_V_per_m2": 21.1, "asymmetry": 0.05, "Vzz_axis": "along b (towards a neighbouring Sn)", "isotope": "35Cl", "quadrupole_coupling_size_MHz": 41.6, "highest_NQR_line_MHz": 20.8}, "Cl3": {"Vzz_1e21_V_per_m2": 12.6, "asymmetry": 0.12, "Vzz_axis": "towards a neighbouring Sn", "isotope": "35Cl", "quadrupole_coupling_size_MHz": 25.0, "highest_NQR_line_MHz": 12.5}}}, "ground_state": {"method": "r²SCAN+rVV10", "program": "dft", "energy_above_hull_meV_per_atom": 127, "magnetic_order": "none"}, "notes_on_the_results": {"notes": ["By Löwdin's projections, Cl1's p orbital along the axis of Vzz holds 1.63 electrons, and the two across it 1.89 each on average; Cl2's p orbital along the axis of Vzz holds 1.54 electrons, and the two across it 1.92 each on average; Cl3's p orbital along the axis of Vzz holds 1.65 electrons, and the two across it 1.88 each on average. These counts move charge from anions to cations, so they compare only between sites with like neighbours, and to about 0.03 electron. In our tests such counts followed large changes of a gradient, but not always those of about 10%.", "At Tl and Sn, a coarser mesh of k-points may change the gradient by up to a quarter, or by 0.04 × 10²¹ V/m² where it is small.", "The remaining notes are on the crystal's structure and ground state.", "The crystal's relaxation moved far from the starting structure.", "In our runs, under 1% of the halogen-rich crystals that began from a measured structure were metals without moments. So the real crystal may distort, split its valences or take moments, and have a gap, though HSE06 seldom opened one in such a metal's own structure."]}, "run_times": {"this_property": ["r²SCAN+rVV10 single point with electric field gradients, 2 runs (9 atoms): 12 s (720 k-points) and 32 s (1,512 k-points) on 16 vCPUs.", "r²SCAN+rVV10 single point (9 atoms, 375 k-points): 10 s on 16 vCPUs (AMD EPYC).", "Together these used 14 vCPU-minutes."]}}